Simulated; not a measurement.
{"formula": "Ac2In(SH)S4", "space_group": "Cmc2_1", "property": "electric field gradients and quadrupole couplings", "method": {"name": "r²SCAN", "program": "dft", "known_error": "In our tests on 74 crystals, 83 quadrupole couplings of various elements lay typically 10% from the measured ones, and within 25% four times in five, though small ones can be far off."}, "notes": ["The gradients are for atoms at rest. Vzz is the tensor's principal value of largest size. A coupling is the size of eQVzz/h, for the isotope's tabulated quadrupole moment Q (Stone, IAEA, INDC(NDS)-0833, 2021). A site's number counts its element's sites in the structure's order.", "Spin–orbit coupling is left out, which can move the gradients at and beside In. In our tests it moved some heavy elements' by next to nothing, and Bi's in Bi₂Se₃ by over half.", "We haven't compared a gradient at Ac1 and Ac2 with measurement, so the known error doesn't cover it.", "Our tests had no ²H.", "The remaining notes are on the crystal's structure and ground state.", "The gap in r²SCAN is typically 20 to 30% too narrow, by our tests."], "caution": "Some of these results are doubtful; see the notes after them.", "values": {"sites": {"In": {"Vzz_1e21_V_per_m2": 2.9, "asymmetry": 0.59, "Vzz_axis": "along a", "isotope": "115In", "quadrupole_coupling_size_MHz": 54.1, "highest_NQR_line_MHz": 8.76}, "Ac1": {"Vzz_1e21_V_per_m2": 18.9, "asymmetry": 0.05}, "Ac2": {"Vzz_1e21_V_per_m2": 17.3, "asymmetry": 0.55}, "H": {"Vzz_1e21_V_per_m2": 2.17, "asymmetry": 0.0, "isotope": "2H", "quadrupole_coupling_size_MHz": 0.15, "highest_NQR_line_MHz": 0.113}, "S1": {"Vzz_1e21_V_per_m2": 2.26, "asymmetry": 0.76, "isotope": "33S", "quadrupole_coupling_size_MHz": 3.79, "highest_NQR_line_MHz": 2.07}, "S2": {"Vzz_1e21_V_per_m2": 14.1, "asymmetry": 0.01, "isotope": "33S", "quadrupole_coupling_size_MHz": 23.6, "highest_NQR_line_MHz": 11.8}, "S3": {"Vzz_1e21_V_per_m2": 6.3, "asymmetry": 0.14, "isotope": "33S", "quadrupole_coupling_size_MHz": 10.6, "highest_NQR_line_MHz": 5.3}, "S4": {"Vzz_1e21_V_per_m2": 7.93, "asymmetry": 0.27, "isotope": "33S", "quadrupole_coupling_size_MHz": 13.3, "highest_NQR_line_MHz": 6.73}, "S5": {"Vzz_1e21_V_per_m2": -8.03, "asymmetry": 0.81, "isotope": "33S", "quadrupole_coupling_size_MHz": 13.5, "highest_NQR_line_MHz": 7.44}}}, "structure": {"cell": {"a": 4.3, "b": 16.881, "c": 11.746}, "sites": [["In", "4a", 0, 0.095, 0], ["Ac", "4a", 0, 0.3666, 0.2102], ["Ac", "4a", 0, 0.3855, 0.8134], ["H", "4a", 0, 0.2288, 0.5103], ["S", "4a", 0, 0.0144, 0.8009], ["S", "4a", 0, 0.1492, 0.5141], ["S", "4a", 0, 0.1883, 0.1714], ["S", "4a", 0, 0.2062, 0.8576], ["S", "4a", 0, 0.4757, 0.5591]], "relaxed_in": "r²SCAN", "starting_structure": "a calculated one from the Alexandria database"}, "ground_state": {"method": "r²SCAN", "program": "dft", "energy_above_hull_meV_per_atom": 0, "magnetic_order": "none"}, "notes_on_the_results": {"notes": ["By Löwdin's projections, In's p orbital along the axis of Vzz holds 0.51 electrons, and the two across it 0.52 each on average. These counts move charge from anions to cations, so they compare only between sites with like neighbours, and to about 0.03 electron. In our tests an imbalance of under 0.2 electron followed the gradient poorly.", "Where the asymmetry is near 1, Vzz's sign and axis say little."]}, "run_times": {"this_property": ["r²SCAN single point with electric field gradients (18 atoms, 120 k-points): 66 s on 4 vCPUs (Intel Xeon).", "r²SCAN single point (18 atoms, 120 k-points): 65 s on 4 vCPUs (Intel Xeon).", "Together these used 8.7 vCPU-minutes."]}}